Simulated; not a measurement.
{"formula": "SrBi2Nb2O9", "space_group": "Cmc2_1", "property": "a calculation that gave no result", "of": "the optical frequencies, with the atoms that move in each", "method": {"name": "lattice dynamics at Γ, starting from the crystal as relaxed in rVV10", "program": "VASP 6.6.1", "in_general": "The harmonic frequencies at the zone centre of the primitive cell are calculated in the ground state's own method and magnetic order, for a metal or an insulator. They leave out the longitudinal shift, anharmonicity and the rest of the zone, so they can't show that a crystal is stable. Against 15 or more crystals' measurements, r²SCAN's and HSE06's highest frequency was typically 2 or 3% off, more if soft. Our DFT code gives the force constants, or VASP the forces on displaced atoms, from which our own scripts take them. The scripts impose the crystal's symmetry and the acoustic sum rule, and find the modes."}, "notes": ["Its times may leave out other runs that it had begun."], "structure": {"cell": {"a": 25.167, "b": 5.614, "c": 5.629}, "sites": [["Sr", "4a", 0, 0.2477, 0], ["Bi", "8b", 0.1995, 0.2231, 0.058], ["Nb", "8b", 0.0842, 0.2515, 0.4916], ["O", "4a", 0, 0.3021, 0.4594], ["O", "8b", 0.0676, 0.0248, 0.7397], ["O", "8b", 0.0866, 0.4662, 0.186], ["O", "8b", 0.1574, 0.1813, 0.462], ["O", "8b", 0.2483, 0.4893, 0.2775]], "relaxed_in": "rVV10", "starting_structure": "a calculated one from the Materials Project"}, "notes_on_the_results": {"notes": ["VASP's energy converged, but its forces still moved by over 0.0005 eV/Å between restarts, which our script counted as an unconverged SCF. That test of ours is probably too strict here."]}, "run_times": {"this_calculation": ["VASP, rVV10 forces in one displaced cell for Γ phonons, with its SCF unconverged (28 atoms, 48 k-points): 20 min on 16 vCPUs (AMD EPYC)."]}}